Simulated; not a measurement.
{"material": "amorphous SiO₂/largely crystalline HfO₂ with an oxide layer of 75% Sr and 25% Ge", "family": "dipole layers between amorphous silica and largely crystalline hafnia", "design": {"dopant": "Ge", "codopant": "Sr", "share": 75}, "added_cations_1e14_per_cm2": {"Ge": 1.81, "Sr": 5.44}, "method": "Learned potentials made this structure. NEP89 quenched the two films, and PET-MAD relaxed them, and then, with every mass set to 25 u, melted the middle of the stack at 5000 K, held it at 3200 K for 4.5 ps, cooled it to 1400 K in 9 ps and then to 100 K, and relaxed it. r²SCAN at 500 eV (PAW, Γ point, dipole correction) then relaxed it for up to 12 steps, towards 0.12 eV/Å. Atoms tagged 0 stayed where the potentials put them, and those tagged 2 moved as one body. The undoped stacks' and crystalline oxides' values were calculated beforehand in the DFT code, with the same PAW files. A threshold shift is the vacuum step of a blank, which is the same stack with a layer of HfO₂, less this stack's.", "check_against_measurements": "This method missed its check: for six elements, differences between mean shifts were 0.32 V off, where 0.25 was allowed and predicting no change gives 0.44. That supports a large change's direction, and not its size. The other quantities are unchecked. No measured shift was compared for Ge. Measured with Sr alone, in other stacks: the most negative of five caps of unknown dose (Kirsch et al., Applied Physics Letters, 2008), whose shifts were 0.25 to 0.6 V in size (Sivasubramani et al., VLSI Symposium 2007).", "limits": "There is no silicon channel, gate metal or fixed charge, and the layer was put at the interface by hand. The potentials have no explicit long-range electrostatics. PET-MAD's energies favour large dipoles more than r²SCAN's do, so it probably exaggerates differences between layers. The slab's free faces can set its gap. The melt's height is fixed by an assumed volume for each oxide, which the added thickness mostly repeats.", "note": "This is one small glass. Its step scatters from glass to glass by 0.6 to 1.2 V, depending on the layer, so only the mean of many is a prediction. A state's shares are as the DFT code divides it among the atoms, and another division would give other shares.", "zero_of_the_shifts": "The blank only adds HfO₂ to HfO₂, which should shift nothing, yet its vacuum step lies 0.26 ± 0.05 V from that of the stack with no layer, for an unknown cause. So the zero of these shifts is unsure by about that much, and those from the blank were mostly more negative than the measured ones.", "threshold_shift_of_all_cells_V": {"mean": -0.923, "standard_error": 0.083, "cells": 128, "mean_from_the_stack_with_no_layer": -0.659}, "r2SCAN": {"vacuum_step_hafnia_less_silica_eV": -2.023, "slab_gap_eV": 3.269, "highest_filled_state_shares": {"O": 0.95, "Si": 0.04, "Hf": 0.0, "Sr": 0.01, "Ge": 0.0}, "lowest_empty_state_shares": {"O": 0.4, "Si": 0.0, "Hf": 0.6, "Sr": 0.0, "Ge": 0.0}, "threshold_shift_V": 0.996, "largest_force_left_eV_per_angstrom": 0.091, "dopants": {"Ge": {"effective_coordination_number": 3.96, "oxygen_bond_angstrom": 1.76, "share_of_its_oxygens_on_Si": 0.38, "share_of_its_oxygens_on_Hf": 0.25}, "Sr": {"effective_coordination_number": 4.97, "oxygen_bond_angstrom": 2.521, "share_of_its_oxygens_on_Si": 0.43, "share_of_its_oxygens_on_Hf": 0.57}}, "Si_O_Si_bridges": 42, "oxygens_on_one_Si": 12, "O_O_bonds": 0}, "structure_from_the_learned_potentials": {"cell_angstrom": [10.5, 10.5, 29.0], "elements": "O Si O Si O O O O O O Si O Si O O O O Si O Si O O O Si O O Si O O O O Si Si Si O O Si O Si O O O O O O O Si Si Si O Si O Si Si O Si O O O O Si O Si Si O O O O O O Si O O Hf O O O O O O O Hf O O Hf O O Hf Hf Hf Hf O O O O O Hf O O O O O Hf O Hf Hf Hf O Hf O Hf Hf O O O Hf O Hf Hf O O O O Hf O O O O O O Hf O O Hf O O Hf O O Hf Hf O O O O O O O Sr O O Sr Ge O Sr O Sr Sr O Ge Sr O", "tags": "100011000101101101011011100110011111000111001110001001111000010000000100112112122211122211122211212112212121122112112112212212222112221121122211111111111111111111", "positions_angstrom": [[1.276, 3.486, 10.012], [8.499, 0.38, 6.386], [6.005, 5.307, 7.978], [9.253, 5.872, 6.921], [9.522, 8.068, 10.671], [6.913, 3.693, 9.926], [2.183, 1.842, 8.166], [8.112, 10.235, 7.829], [0.698, 2.908, 6.246], [6.014, 8.9, 9.147], [9.8, 2.844, 7.093], [0.29, 5.896, 10.039], [1.003, 2.052, 9.269], [5.594, 0.103, 7.359], [2.77, 5.336, 11.33], [7.719, 8.279, 12.615], [1.512, 9.627, 7.835], [4.794, 8.444, 10.102], [10.091, 1.973, 8.43], [9.377, 6.725, 9.808], [4.369, 4.194, 9.684], [7.318, 10.379, 5.374], [6.629, 0.888, 9.738], [4.336, 5.388, 10.777], [6.402, 0.052, 13.573], [7.854, 5.862, 6.088], [1.434, 7.113, 6.071], [10.102, 2.132, 12.398], [3.168, 8.637, 9.694], [1.994, 0.681, 5.806], [9.397, 4.352, 7.459], [2.847, 1.357, 13.528], [0.32, 0.76, 11.918], [1.211, 4.846, 10.878], [5.13, 7.928, 14.039], [5.007, 9.131, 11.564], [5.011, 2.874, 6.171], [5.503, 6.865, 5.87], [4.252, 7.87, 5.878], [8.065, 5.984, 10.473], [0.886, 0.927, 10.412], [9.672, 10.164, 12.094], [9.069, 6.907, 8.184], [4.816, 9.271, 5.162], [10.303, 7.943, 13.333], [1.773, 6.508, 15.485], [7.236, 4.775, 11.102], [2.5, 8.381, 8.227], [2.096, 2.129, 6.562], [8.59, 2.023, 6.363], [2.721, 6.342, 16.744], [5.71, 4.23, 5.59], [5.738, 3.947, 8.854], [9.69, 3.633, 12.768], [8.216, 3.951, 12.09], [9.3, 8.567, 12.242], [0.397, 4.6, 12.274], [1.685, 7.072, 7.691], [0.053, 6.23, 5.953], [9.991, 10.393, 6.08], [1.025, 9.971, 6.305], [5.695, 5.03, 11.755], [6.66, 10.376, 8.541], [6.28, 5.552, 6.377], [3.852, 8.416, 7.345], [5.303, 1.534, 5.289], [3.381, 3.003, 6.137], [5.571, 2.79, 7.715], [1.128, 8.597, 5.476], [1.665, 0.408, 12.807], [5.718, 0.02, 5.736], [2.946, 6.941, 5.386], [4.166, 2.7, 16.541], [0.856, 3.9, 18.65], [6.35, 9.24, 22.018], [3.322, 3.083, 19.132], [10.092, 7.99, 17.91], [6.348, 3.993, 22.019], [9.867, 5.306, 18.066], [8.1, 3.667, 23.83], [8.1, 8.918, 23.831], [4.598, 5.107, 22.313], [7.913, 7.848, 19.367], [1.138, 10.477, 20.105], [9.95, 1.254, 19.737], [9.849, 9.241, 22.014], [1.106, 1.224, 23.778], [8.098, 10.356, 22.304], [2.315, 1.297, 16.282], [2.78, 1.33, 19.767], [7.99, 4.28, 18.095], [9.852, 1.266, 21.823], [4.6, 1.224, 23.777], [2.846, 3.994, 22.02], [9.305, 2.957, 18.952], [9.954, 0.036, 18.137], [4.6, 10.354, 22.305], [4.607, 0.416, 20.171], [1.097, 3.664, 23.838], [6.681, 0.092, 17.95], [4.778, 6.81, 10.227], [6.349, 6.517, 21.828], [2.848, 7.77, 23.409], [7.889, 5.363, 16.025], [2.848, 2.518, 23.405], [4.555, 4.051, 17.989], [9.849, 2.52, 23.406], [4.65, 7.797, 19.59], [1.226, 9.303, 18.134], [1.095, 8.918, 23.832], [1.099, 5.105, 22.312], [9.912, 6.721, 19.584], [2.78, 0.301, 18.061], [2.852, 1.271, 21.817], [8.127, 0.302, 20.166], [2.938, 6.753, 19.693], [4.595, 3.665, 23.833], [6.243, 6.635, 19.769], [8.312, 9.306, 18.002], [9.852, 3.99, 22.019], [8.092, 1.228, 23.775], [6.234, 2.996, 18.798], [1.105, 6.477, 23.781], [1.098, 10.357, 22.304], [1.048, 2.502, 20.064], [2.854, 6.52, 21.825], [2.848, 9.245, 22.023], [9.849, 6.516, 21.828], [8.101, 6.476, 23.783], [8.097, 5.345, 20.086], [6.345, 1.156, 19.583], [6.347, 1.267, 21.819], [4.6, 8.914, 23.831], [6.35, 7.768, 23.41], [6.396, 3.321, 14.291], [7.836, 2.838, 16.603], [9.849, 7.773, 23.407], [4.54, 5.297, 20.121], [7.927, 8.569, 16.295], [6.347, 2.519, 23.403], [8.101, 5.106, 22.31], [4.599, 6.474, 23.787], [2.743, 7.734, 17.628], [1.173, 2.633, 17.186], [1.004, 5.348, 20.193], [1.228, 7.849, 19.776], [1.33, 9.968, 16.178], [4.153, 5.628, 16.35], [6.112, 7.089, 16.003], [9.399, 3.86, 14.338], [2.072, 2.415, 14.51], [6.0, 1.086, 15.698], [6.087, 8.95, 13.008], [3.5, 0.365, 14.677], [3.968, 4.079, 14.294], [3.892, 2.148, 12.632], [6.172, 1.68, 11.827], [2.232, 8.692, 14.161], [2.452, 5.304, 18.049], [7.809, 3.824, 15.15], [9.788, 6.957, 15.569], [6.245, 5.498, 18.084]]}, "structure_after_r2SCAN": {"cell_angstrom": [10.5, 10.5, 29.0], "elements": "O Si O Si O O O O O O Si O Si O O O O Si O Si O O O Si O O Si O O O O Si Si Si O O Si O Si O O O O O O O Si Si Si O Si O Si Si O Si O O O O Si O Si Si O O O O O O Si O O Hf O O O O O O O Hf O O Hf O O Hf Hf Hf Hf O O O O O Hf O O O O O Hf O Hf Hf Hf O Hf O Hf Hf O O O Hf O Hf Hf O O O O Hf O O O O O O Hf O O Hf O O Hf O O Hf Hf O O O O O O O Sr O O Sr Ge O Sr O Sr Sr O Ge Sr O", "tags": "100011000101101101011011100110011111000111001110001001111000010000000100112112122211122211122211212112212121122112112112212212222112221121122211111111111111111111", "positions_angstrom": [[1.271, 3.452, 10.028], [8.499, 0.38, 6.386], [6.005, 5.307, 7.978], [9.253, 5.872, 6.921], [9.517, 8.049, 10.642], [6.902, 3.679, 9.928], [2.183, 1.842, 8.166], [8.112, 10.235, 7.829], [0.698, 2.908, 6.246], [6.011, 8.9, 9.132], [9.8, 2.844, 7.093], [0.273, 5.86, 10.036], [0.998, 2.032, 9.262], [5.594, 0.103, 7.359], [2.754, 5.318, 11.321], [7.666, 8.226, 12.548], [1.512, 9.627, 7.835], [4.787, 8.451, 10.08], [10.091, 1.973, 8.43], [9.367, 6.699, 9.796], [4.359, 4.207, 9.666], [7.318, 10.379, 5.374], [6.638, 0.891, 9.731], [4.324, 5.392, 10.764], [6.388, -0.005, 13.533], [7.854, 5.862, 6.088], [1.434, 7.113, 6.071], [10.06, 2.101, 12.339], [3.162, 8.641, 9.688], [1.994, 0.681, 5.806], [9.397, 4.352, 7.459], [2.782, 1.27, 13.434], [0.254, 0.716, 11.862], [1.195, 4.818, 10.876], [5.077, 7.876, 13.961], [4.983, 9.152, 11.532], [5.011, 2.874, 6.171], [5.503, 6.865, 5.87], [4.252, 7.87, 5.878], [8.049, 5.969, 10.451], [0.856, 0.881, 10.374], [9.593, 10.138, 12.059], [9.069, 6.907, 8.184], [4.816, 9.271, 5.162], [10.235, 7.9, 13.289], [1.642, 6.387, 15.363], [7.221, 4.768, 11.095], [2.5, 8.381, 8.227], [2.096, 2.129, 6.562], [8.59, 2.023, 6.363], [2.587, 6.214, 16.623], [5.71, 4.23, 5.59], [5.738, 3.947, 8.854], [9.676, 3.598, 12.746], [8.213, 3.965, 12.082], [9.244, 8.537, 12.198], [0.393, 4.569, 12.281], [1.685, 7.072, 7.691], [0.053, 6.23, 5.953], [9.991, 10.393, 6.08], [1.025, 9.971, 6.305], [5.679, 5.028, 11.743], [6.66, 10.376, 8.541], [6.28, 5.552, 6.377], [3.852, 8.416, 7.345], [5.303, 1.534, 5.289], [3.381, 3.003, 6.137], [5.571, 2.79, 7.715], [1.128, 8.597, 5.476], [1.589, 0.327, 12.745], [5.718, 0.02, 5.736], [2.946, 6.941, 5.386], [4.058, 2.569, 16.453], [0.697, 3.773, 18.524], [6.201, 9.113, 21.889], [3.186, 2.959, 19.033], [9.962, 7.877, 17.792], [6.198, 3.866, 21.89], [9.717, 5.195, 17.944], [7.951, 3.54, 23.701], [7.95, 8.792, 23.702], [4.448, 4.98, 22.184], [7.776, 7.71, 19.238], [0.991, 10.35, 19.975], [9.801, 1.125, 19.604], [9.699, 9.114, 21.886], [0.957, 1.098, 23.649], [7.949, 10.229, 22.176], [2.215, 1.203, 16.167], [2.635, 1.208, 19.646], [7.845, 4.152, 17.983], [9.702, 1.14, 21.695], [4.451, 1.098, 23.648], [2.697, 3.867, 21.891], [9.165, 2.832, 18.835], [9.82, -0.075, 17.99], [4.451, 10.228, 22.177], [4.459, 0.28, 20.046], [0.948, 3.538, 23.709], [6.537, -0.052, 17.839], [4.766, 6.816, 10.225], [6.2, 6.39, 21.699], [2.699, 7.644, 23.281], [7.736, 5.25, 15.916], [2.699, 2.391, 23.276], [4.416, 3.93, 17.891], [9.7, 2.394, 23.277], [4.514, 7.668, 19.47], [1.095, 9.196, 17.993], [0.945, 8.791, 23.703], [0.95, 4.979, 22.184], [9.778, 6.599, 19.456], [2.646, 0.193, 17.938], [2.702, 1.144, 21.689], [7.982, 0.163, 20.037], [2.799, 6.629, 19.566], [4.445, 3.538, 23.705], [6.104, 6.508, 19.648], [8.187, 9.177, 17.877], [9.703, 3.863, 21.89], [7.942, 1.101, 23.646], [6.102, 2.853, 18.676], [0.956, 6.351, 23.653], [0.948, 10.23, 22.176], [0.898, 2.366, 19.926], [2.704, 6.394, 21.696], [2.698, 9.118, 21.894], [9.699, 6.39, 21.699], [7.951, 6.35, 23.654], [7.946, 5.208, 19.973], [6.195, 1.011, 19.458], [6.198, 1.141, 21.69], [4.451, 8.788, 23.702], [6.2, 7.642, 23.281], [6.326, 3.197, 14.165], [7.738, 2.71, 16.491], [9.7, 7.646, 23.278], [4.398, 5.172, 19.994], [7.794, 8.45, 16.178], [6.198, 2.393, 23.274], [7.952, 4.98, 22.181], [4.45, 6.347, 23.658], [2.623, 7.611, 17.496], [1.052, 2.532, 17.054], [0.859, 5.22, 20.068], [1.099, 7.724, 19.645], [1.22, 9.861, 16.053], [4.019, 5.491, 16.24], [5.963, 6.983, 15.93], [9.354, 3.781, 14.318], [2.006, 2.34, 14.404], [5.915, 0.981, 15.623], [6.051, 8.907, 12.961], [3.422, 0.279, 14.59], [3.892, 3.984, 14.184], [3.823, 2.066, 12.542], [6.116, 1.636, 11.806], [2.113, 8.602, 14.065], [2.302, 5.187, 17.929], [7.72, 3.712, 15.046], [9.662, 6.829, 15.446], [6.104, 5.364, 17.972]]}, "run_times": ["melt and quench of 2 cells with the learned potential PET-MAD, 64 runs (162 atoms): 2,434 to 6,188 s each on 4 vCPUs (AMD EPYC, Intel Xeon).", "r²SCAN relaxation, 128 runs (162 atoms): 106 to 1,242 s each on 16 vCPUs (AMD EPYC, Intel Xeon).", "HSE06 single point, 4 runs (162 atoms): 413 to 866 s each on 16 vCPUs (AMD EPYC, Intel Xeon)."]}